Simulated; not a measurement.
{"title": "HF breaking the last Si–O back bond of (*O)SiF₃, on amorphous Si₂N₂O with 1.7 NH₂, 3.4 OH and 3.4 NH per nm² (after 2 HF), at site 1", "sort": "cleavage of the last back bond", "process": "chemical etching, by neutral molecules or atoms in a vacuum, with no ions, light or solvent", "equation": "(*O)SiF₃ + HF(g) → *OH + SiF₄(g)", "notation": "A star marks an atom that is bound to the rest of the solid, a dot a dangling bond, and (g) one molecule or atom in the gas.", "surface": "amorphous Si₂N₂O with 1.7 NH₂, 3.4 OH and 3.4 NH per nm². On the reacting Si atom, F took the place of OH. The surface had already been through (*NH)₂(*O)SiF + HF(g) → (*NH)(*O)SiF₂ + *NH₂. Then came (*NH)(*O)SiF₂ + HF(g) → (*O)SiF₃···*NH₂. Each earlier step gave the lowest such product that a search found, whatever its barrier. The reacting atom also has a dative bond to *NH₂, which the step's equation leaves out. The values are those of this slab's site 1 alone, and a glass's other sites can differ widely, even with the same formula.", "molecules": ["HF, hydrogen fluoride"], "series": [{"series": "A molecule breaks one of a surface atom's bonds (the proton's relay: none; the surface: amorphous Si₂N₂O with 1.7 NH₂, 3.4 OH and 3.4 NH per nm²; the site: 1; the bond: to *O (a back bond); the atom's end groups: F₃; the atom's bonds to the solid: 1; the earlier steps: 2 × HF)", "what_changes": "the etchant", "here": "HF"}, {"series": "A molecule breaks one of a surface atom's bonds (the etchant: HF; the surface: amorphous Si₂N₂O with 1.7 NH₂, 3.4 OH and 3.4 NH per nm²; the site: 1; the bond: to *O (a back bond); the atom's end groups: F₃; the atom's bonds to the solid: 1; the earlier steps: 2 × HF)", "what_changes": "the proton's relay", "here": "none"}, {"series": "A molecule breaks one of a surface atom's bonds (the etchant: HF; the proton's relay: none; the atom's end groups: F₃; the atom's bonds to the solid: 1; the earlier steps: 2 × HF; the kind of bond: one to the solid)", "what_changes": "the surface and its site", "here": "amorphous Si₂N₂O with 1.7 NH₂, 3.4 OH and 3.4 NH per nm²; site 1; (*O)SiF₃; bond to *O (a back bond)"}, {"series": "A molecule breaks one of a surface atom's bonds (the etchant: HF; the proton's relay: none; the surface: amorphous Si₂N₂O with 1.7 NH₂, 3.4 OH and 3.4 NH per nm²; the site: 1; the atom's end groups at first: F; the kind of bond: one to the solid; the earlier steps' gas: HF)", "what_changes": "the number of earlier steps on that atom, and where an atom has unlike bonds the one that breaks", "here": "2, (*O)SiF₃, bond to *O (a back bond)"}], "method": {"slab": "The slab was cut from a glass that learned NEP potentials quenched from the melt, and that r²SCAN+rVV10 relaxed to zero stress. Its lower part is held, and the cut bonds there are capped with H. The learned PET-MAD-S 1.6 annealed both the glass and the slab's top, and r²SCAN+rVV10 then chose among several forms. For this record DFT relaxed all but the 43 held atoms of the slab's 118 (Si₃₅N₃₈H₂₅O₁₇F₃), in a periodic cell of 10.92 by 10.79 Å at 90° (1.18 nm²) that is 27.5 Å high. The cell's sides and the held atoms' places were set beforehand, with our DFT code, another plane-wave PAW code.", "dft": "Plane-wave PAW DFT in VASP 6.6.1, with a cutoff of 500 eV, the Γ point alone, Gaussian smearing of 0.01 eV and a dipole correction. Each gas is one molecule in a box, at the same cutoff. The PAW datasets are VASP's F_GW_new, H_GW, N_GW_new, O_GW_new and Si, whose projectors are applied in real space on slabs. Structures were converged on r²SCAN+rVV10's own forces, to 0.03 eV/Å unless a doubt says otherwise, by our optimiser, in which a learned potential only chooses the next point. Each energy is then a single point from a fresh start, with its total moment held at a whole number. Where a closed shell on a slab had orbitals that polarise easily, or a narrow gap, a start with opposed moments was tried too, and a triplet if that won, if the gap was narrow or, in r²SCAN+rVV10, if one atom had filled and empty levels close together. A molecule with a small gap was tried at other total moments. Other methods began from r²SCAN+rVV10's moments, and on a slab kept an open shell's total. The lowest state is given, and that search can miss a lower one. The values in HSE06-D3(BJ), rev-vdW-DF2 and RPBE are such single points on r²SCAN+rVV10's structures, and not those methods' own minima or saddles. RPBE has no dispersion term, so can put a state that dispersion binds, as it does a large adsorbed molecule, far too high. Short launches in RPBE start each run, seed its spins, and print the charges of r²SCAN+rVV10's orbitals, which they then hold still. Their energies and forces, of which VASP can warn, aren't used. HSE06's exact exchange is on VASP's coarser grid (PRECFOCK = Fast), which by an estimate puts about 1% of such cases off by 0.02 to 0.05 eV, or over 10% of a small value.", "search": "Paths were searched with the potential PET-MAD (PET-MAD-S 1.6, learned from r²SCAN without spin), with D3(BJ) added. From 1 choice of reacting atoms it relaxed 153 poses with the bonds half made, tried to climb from 3 of them to saddles, and drove the bonds from 16 other starts, and found 7 paths, repeats included. 5 of the lowest paths were then tried in DFT. The record gives one that runs downhill from the gas if there is one, and otherwise the lowest, preferring those without side reactions. Each saddle has a negative curvature in DFT, and was followed down on both sides. A lower path, or another reaction altogether, may exist. Any barrier between the gas and the path's start wasn't searched for in DFT. Beside those counts, a second search from 23 new starts, with another learned potential, offered DFT two further paths. The lowest product was also sought by a second search, from new starts. Adsorbed forms were then sought again, by 113 relaxations on PET-MAD, this time also keeping those in which a proton passes to a base. Some began on the nearby NH₂ groups, which was only tried for hydrogen halides. DFT relaxed none of the new forms. DFT also relaxed an adsorbed form that an earlier search had met on this surface, for this step or another. That gave the adsorbed complex.", "zero_point_terms": "They are harmonic, from the vibrations of 12 atoms at and around the reacting bonds, with all the others held. DFT's are from central differences of 0.03 Å, which soften the turning of an X–H, so that a free H₂'s or HF's reads up to about 200i cm⁻¹. "}, "known_errors": ["Where 17 saddles from the same search were set against experiments, mostly for small molecules on silicon and metals, r²SCAN+rVV10's energy from the gas was off by 0.38 eV on average (70% of their mean size), and too low in 16. Against seven measured activation energies of eliminations from silanes, halodisilanes and germanes in the gas, r²SCAN+rVV10 with zero-point terms was off by 0.18 eV on average (8%), and missed our mark on the changes between like reactions (0.28 eV off, or about 100% of their mean size). On those molecules ωB97M-V (7%) and CCSD(T) (5%) met our marks. The highest step of one atom's removal didn't predict the measured activation energies of eight whole etches of Si and SiO₂, and missed our mark. Three of those, all by halogens or their atoms, had a stage for which no path to a stable product was found, and the other five were off by 0.8 eV on average (about 80%). These checks, and any counts of repeated searches, are from calculations in our DFT code, another code. The quickest 26 of 28 steps that were searched afresh in both codes had the same sort of outcome, though in one a search found only a part of the path. Their r²SCAN+rVV10 barriers and other energies differed by a mean 0.018 eV (under 2%), and by at most 0.05 eV but for two reaction energies (0.13 and 0.28 eV), whose searches probably found different products. The other 2 weren't compared.", "In a random 44 steps with a whole barrier, a harder search from another seed moved that by a mean 0.04 eV (3%), and lowered no highest saddle by over 0.05 eV, but in two it found only a barrier 0.3 or 0.5 eV (5 or 48%) higher. Of eight with a partial or stray path, it lowered one by 1.05 eV (75% of those barriers' mean). Of 11 with no barrier, it gave a saddle in one. ", "Energies are electronic ones, extrapolated to no smearing, with no zero-point, thermal or entropy terms and no spin–orbit coupling. They hold for this slab and coverage, and the slab's size wasn't varied for this case.", "A lower adsorbed form may still lie nearby. ", "A surface that earlier steps prepared may not be in its lowest form. "], "doubts": ["This is one patch of 1.2 nm² of one glass, whose sites differ from each other and from other patches'. Its top has tetrahedra that share an edge, which may be unusually reactive.", "Some of these results are doubtful; see the notes after them."], "reacting_bonds": {"mechanism_searched": "The reacting Si atom gains F, and the O atom from which it parts gains H.", "site_and_mechanism": "directly", "bonds_to_form": ["Si82–F119", "O69–H120"], "bonds_to_break": ["F119–H120", "Si82–O69"], "bonds_free_to_break_or_stay": ["Si82–N85"]}, "outcome": "Two saddles were found on the path.", "values": [{"quantity": "barrier, for a later part of the step", "definition": "The energy of saddle 1 less that of the adsorbed complex. It's the path's largest rise from a minimum to a later saddle. The path itself starts 1.07 eV above the latter, and no barrier between those two was calculated.", "eV": {"r²SCAN+rVV10": 1.85, "HSE06-D3(BJ)": 1.94, "rev-vdW-DF2": 1.84, "RPBE": 2.15}, "agreement": "The slab's 3 methods with dispersion span 0.10 eV, or 5% of r²SCAN+rVV10's value.", "zero_point_term_to_add_eV": {"r²SCAN+rVV10": -0.03}}, {"quantity": "saddle's energy from the gas, for a later part of the step", "definition": "The energy of saddle 1 less that of the reactants apart. It's negative where the saddle lies below the gas's level.", "eV": {"r²SCAN+rVV10": 0.71, "HSE06-D3(BJ)": 0.91, "rev-vdW-DF2": 0.77, "RPBE": 1.6}, "agreement": "The slab's 3 methods with dispersion agree on the sign, and span 0.20 eV, or 28% of r²SCAN+rVV10's value. RPBE, without dispersion, has the same sign as r²SCAN+rVV10.", "zero_point_term_to_add_eV": {"r²SCAN+rVV10": 0.06}}, {"quantity": "reverse barrier, for a part of the step", "definition": "The energy of saddle 1 less that of the path's end. It's the largest such rise on the way back from the path's end.", "eV": {"r²SCAN+rVV10": 1.61, "HSE06-D3(BJ)": 1.72, "rev-vdW-DF2": 1.6, "RPBE": 2.8}, "agreement": "The slab's 3 methods with dispersion span 0.12 eV, or 7% of r²SCAN+rVV10's value.", "zero_point_term_to_add_eV": {"r²SCAN+rVV10": -0.01}}, {"quantity": "adsorption energy", "definition": "The energy of the adsorbed complex less that of the reactants apart. It's negative where the gas binds, before it reacts. Only places near the reacting sites were searched.", "eV": null, "withheld_because": ["In the adsorbed state one of the surface's protons has also moved to another atom."]}, {"quantity": "reaction energy", "definition": "The energy of the products apart less that of the reactants apart. It's negative where the step releases energy. The surface after was relaxed from this path's end, and may not be in its lowest form.", "eV": {"r²SCAN+rVV10": -0.58, "HSE06-D3(BJ)": -0.51, "rev-vdW-DF2": -0.6, "RPBE": -1.52}, "agreement": "The slab's 3 methods with dispersion agree on the sign, and span 0.09 eV, or 16% of r²SCAN+rVV10's value. RPBE, without dispersion, has the same sign as r²SCAN+rVV10.", "zero_point_term_to_add_eV": {"r²SCAN+rVV10": 0.05}}, {"quantity": "reaction energy to the lowest product found", "definition": "The same equation's energy, to the lowest product of a separate search over sites and conformers, which a learned potential proposed and DFT relaxed. No path to that product was calculated. This case's series take this value. Its route or site: directly. In it O69 is bonded to H120 and Si64; N85 is bonded to H118, H99 and Si73; H120 is bonded to O69.", "eV": {"r²SCAN+rVV10": -0.69, "HSE06-D3(BJ)": -0.63, "rev-vdW-DF2": -0.73, "RPBE": -1.64}, "agreement": "The slab's 3 methods with dispersion agree on the sign, and span 0.10 eV, or 14% of r²SCAN+rVV10's value. RPBE, without dispersion, has the same sign as r²SCAN+rVV10."}, {"quantity": "reaction energy before anything leaves", "definition": "The energy of the path's end less that of the reactants apart.", "eV": {"r²SCAN+rVV10": -0.9, "HSE06-D3(BJ)": -0.81, "rev-vdW-DF2": -0.83, "RPBE": -1.19}, "agreement": "The slab's 3 methods with dispersion agree on the sign, and span 0.09 eV, or 10% of r²SCAN+rVV10's value. RPBE, without dispersion, has the same sign as r²SCAN+rVV10.", "zero_point_term_to_add_eV": {"r²SCAN+rVV10": 0.07}}, {"quantity": "desorption energy of what leaves", "definition": "The energy of the products apart less that of the path's end. It includes the surface's relaxation afterwards, and no barrier to it was searched for.", "eV": {"r²SCAN+rVV10": 0.33, "HSE06-D3(BJ)": 0.3, "rev-vdW-DF2": 0.22, "RPBE": -0.33}, "agreement": "The slab's 3 methods with dispersion agree on the sign, and span 0.11 eV, or 33% of r²SCAN+rVV10's value. RPBE, without dispersion, has the opposite sign to r²SCAN+rVV10.", "zero_point_term_to_add_eV": {"r²SCAN+rVV10": -0.02}}], "notes": ["No rate is given, since the barrier or the vibrations that were calculated don't support one."], "states": {"about": "All of these are r²SCAN+rVV10's, unless a key names another method. An atom's number is its place in the cell, and a bonded neighbour is any atom within about 1.3 times the sum of the covalent radii, which at a saddle can be a mere contact. Energies count from the surface before the step, with any arriving gas far away. An imaginary wavenumber is from DFT's curvature along a direction that the optimiser's model gave, so its size is roughly a lower limit. Stiff vibrations are the harmonic ones above 1300 cm⁻¹, of the atoms around the reacting bonds alone. A slab's gap and edges are those of the whole thin slab at its k-points, surface states and underside included, so they aren't the material's own. Where a molecule has no bound empty level, its LUMO is a state of its box. The dipole is the whole cell's, and is positive where its positive end is on top. Bader's charges are from VASP's smooth valence density, in basins that critic2 found, and in tests lay up to 0.23 e from those of our DFT code (about 6% of Si's, and 10% of H's). ", "in_order": [{"state": "the surface before the step", "is": "a minimum", "lengths_Å": {"Si82–O69": 1.69, "Si82–N85": 1.88}, "stiff_vibrations_per_cm": [1437, 1597, 2079, 3444], "bonded_neighbours_Å": {"O69": "Si64 1.62, Si82 1.69", "Si82": "F115 1.60, F114 1.65, F117 1.65, O69 1.69, N85 1.88", "N85": "H118 1.02, H99 1.11, Si73 1.77, Si82 1.88"}, "bader_charges_e": {"O69": -1.62, "Si82": 3.27, "N85": -1.79}, "gap_eV": {"r²SCAN+rVV10": 4.47, "HSE06-D3(BJ)": 5.28}, "band_edges_from_the_vacuum_eV": {"r²SCAN+rVV10": {"highest_filled": -5.82, "lowest_empty": -1.35}, "HSE06-D3(BJ)": {"highest_filled": -6.49, "lowest_empty": -1.2}}, "dipole_e_Å": -0.26, "angles_deg": {"Si82–O69–Si64": 126}}, {"state": "the arriving gas", "is": "a molecule of HF", "lengths_Å": {"F119–H120": 0.92}, "stiff_vibrations_per_cm": [4055], "bonded_neighbours_Å": {"F119": "H120 0.92", "H120": "F119 0.92"}, "bader_charges_e": {"F119": -0.77, "H120": 0.77}, "homo_lumo_gap_eV": {"r²SCAN+rVV10": 9.72, "HSE06-D3(BJ)": 10.73}}, {"state": "the adsorbed complex", "is": "a minimum off the path, the lowest that was found with the gas whole, which may lie at another site", "energy_eV": -1.14, "lengths_Å": {"F119–H120": 1.03, "H120–O102": 1.35, "F119–H105": 1.8}, "stiff_vibrations_per_cm": [2183, 3289, 3499], "bonded_neighbours_Å": {"O102": "H103 0.99, Si73 1.68", "H105": "O104 0.97", "F119": "H120 1.03", "H120": "F119 1.03"}, "bader_charges_e": {"O102": -1.48, "H105": 0.7, "F119": -0.81, "H120": 0.73, "sum over the atoms from the gas": -0.08}, "gap_eV": {"r²SCAN+rVV10": 4.46, "HSE06-D3(BJ)": 5.25}, "dipole_e_Å": -0.56, "other_bonds_since_the_reactants": "N81–H99 formed, and N85–H99 parted"}, {"state": "the path's start", "is": "a minimum", "energy_eV": -0.07, "lengths_Å": {"Si82–F119": 3.38, "O69–H120": 1.11, "F119–H120": 1.14, "Si82–O69": 1.89, "Si82–N85": 1.74}, "other_bonds_since_the_reactants": "Si36–F119 and N81–H99 formed, and N85–H99 parted"}, {"state": "saddle 1", "is": "a saddle", "energy_eV": 0.71, "lengths_Å": {"Si82–F119": 2.17, "O69–H120": 1.11, "F119–H120": 1.2, "Si82–O69": 2.01, "Si82–N85": 1.75}, "angles_deg": {"H120–F119–Si82": 72, "O69–Si82–F119": 63, "N85–Si82–F119": 82, "F119–H120–O69": 143, "Si82–O69–H120": 81}, "imaginary_wavenumber_per_cm": 219, "stiff_vibrations_per_cm": [1323, 1375, 1867, 2663, 3483], "bonded_neighbours_Å": {"O69": "H120 1.11, Si64 1.63, Si82 2.01", "Si82": "F115 1.62, F114 1.63, F117 1.65, F119 2.17, N85 1.75, O69 2.01", "N85": "H118 1.02, Si73 1.70, Si82 1.75", "F119": "H120 1.20, Si82 2.17", "H120": "O69 1.11, F119 1.20"}, "bader_charges_e": {"O69": -1.55, "Si82": 3.25, "N85": -1.94, "F119": -0.81, "H120": 0.69}, "gap_eV": {"r²SCAN+rVV10": 4.42, "HSE06-D3(BJ)": 5.23}, "dipole_e_Å": -0.24, "other_bonds_since_the_reactants": "N81–H99 formed, and N85–H99 parted"}, {"state": "intermediate 1", "is": "a minimum", "energy_eV": -0.6, "lengths_Å": {"Si82–F119": 1.65, "O69–H120": 0.97, "F119–H120": 1.79, "Si82–O69": 3.21, "Si82–N85": 1.88}, "other_bonds_since_the_reactants": "N81–H99 formed, and N85–H99 parted"}, {"state": "saddle 2", "is": "a saddle", "energy_eV": -0.26, "lengths_Å": {"Si82–F119": 1.58, "O69–H120": 0.99, "F119–H120": 2.38, "Si82–O69": 3.54, "Si82–N85": 2.47}, "angles_deg": {"H120–F119–Si82": 86, "O69–Si82–F119": 55, "N85–Si82–F119": 83, "F119–H120–O69": 114, "Si82–O69–H120": 32}, "stiff_vibrations_per_cm": [1396, 1405, 2041, 3166, 3458], "bonded_neighbours_Å": {"O69": "H120 0.99, Si64 1.60", "Si82": "F117 1.57, F115 1.58, F119 1.58, F114 1.60", "N85": "H118 1.02, Si73 1.70", "F119": "Si82 1.58", "H120": "O69 0.99"}, "bader_charges_e": {"O69": -1.52, "Si82": 3.28, "N85": -1.84, "F119": -0.85, "H120": 0.69}, "gap_eV": {"r²SCAN+rVV10": 4.43, "HSE06-D3(BJ)": 5.22}, "dipole_e_Å": -0.31, "other_bonds_since_the_reactants": "N81–H99 formed, and N85–H99 parted"}, {"state": "the path's end", "is": "a minimum", "energy_eV": -0.9, "lengths_Å": {"Si82–F119": 1.56, "O69–H120": 0.99, "F119–H120": 2.89, "Si82–O69": 4.17, "Si82–N85": 3.32}, "stiff_vibrations_per_cm": [1555, 3093, 3168, 3512], "bonded_neighbours_Å": {"O69": "H120 0.99, Si64 1.59", "Si82": "F115 1.55, F119 1.56, F114 1.57, F117 1.57", "N85": "H118 1.02, H99 1.04, Si73 1.74", "F119": "Si82 1.56", "H120": "O69 0.99"}, "bader_charges_e": {"O69": -1.51, "Si82": 3.29, "N85": -1.69, "F119": -0.84, "H120": 0.67}, "gap_eV": {"r²SCAN+rVV10": 4.16, "HSE06-D3(BJ)": 4.82}, "dipole_e_Å": 0.08}, {"state": "the surface after the step", "is": "a minimum", "lengths_Å": {"O69–H120": 1.0}, "stiff_vibrations_per_cm": [1549, 3061, 3266, 3530], "bonded_neighbours_Å": {"O69": "H120 1.00, Si64 1.59", "N85": "H118 1.01, H99 1.03, Si73 1.74", "H120": "O69 1.00"}, "bader_charges_e": {"O69": -1.51, "N85": -1.66, "H120": 0.67}, "gap_eV": {"r²SCAN+rVV10": 4.28, "HSE06-D3(BJ)": 4.96}, "band_edges_from_the_vacuum_eV": {"r²SCAN+rVV10": {"highest_filled": -5.28, "lowest_empty": -1.0}, "HSE06-D3(BJ)": {"highest_filled": -5.95, "lowest_empty": -0.99}}, "dipole_e_Å": 0.1}, {"state": "the leaving gas", "is": "a molecule of SiF₄", "lengths_Å": {"Si82–F119": 1.56}, "bonded_neighbours_Å": {"Si82": "F117 1.56, F115 1.56, F114 1.56, F119 1.56", "F119": "Si82 1.56"}, "bader_charges_e": {"Si82": 3.3, "F119": -0.82}, "homo_lumo_gap_eV": {"r²SCAN+rVV10": 10.5, "HSE06-D3(BJ)": 11.51}}]}, "structures": {"about": "Positions in Å of the reacting groups and the atoms that hold them, with the vacuum along +z. The minima and saddles are r²SCAN+rVV10's. The slab is periodic in its plane, so two bonded atoms may be printed a cell apart.", "the path's start": "Si36 3.79 7.11 11.28; Si64 3.75 3.25 13.70; O69 3.27 4.64 14.40; Si73 1.47 7.55 14.72; Si82 3.25 5.10 16.23; N85 2.34 6.53 15.83; H99 0.74 5.23 15.75; F114 4.86 5.04 16.18; F115 2.44 3.72 16.46; F117 3.26 5.47 17.83; H118 2.18 6.99 16.73; F119 3.45 6.52 13.17; H120 3.40 5.54 13.75", "saddle 1": "Si36 3.84 7.16 11.20; Si64 3.65 3.26 13.60; O69 2.95 4.60 14.20; Si73 1.37 7.57 14.77; Si82 3.53 5.46 15.92; N85 2.10 6.48 15.85; H99 0.87 5.22 15.67; F114 4.99 4.80 15.63; F115 2.93 4.26 16.82; F117 4.23 6.43 17.06; H118 1.93 6.82 16.79; F119 4.02 6.50 14.09; H120 3.39 5.53 13.79", "saddle 2": "Si36 3.83 7.17 11.20; Si64 3.70 3.45 13.61; O69 3.33 4.99 13.83; Si73 1.43 7.53 14.80; Si82 3.63 5.08 17.36; N85 2.25 6.43 15.81; H99 1.06 5.28 15.61; F114 4.49 4.21 18.39; F115 2.53 4.02 16.96; F117 3.16 6.24 18.31; H118 2.02 6.84 16.72; F119 4.77 5.43 16.33; H120 3.06 5.41 14.69", "the path's end": "Si36 3.83 7.16 11.20; Si64 3.73 3.45 13.63; O69 3.50 5.01 13.84; Si73 1.38 7.58 14.76; Si82 3.58 4.37 17.96; N85 2.33 6.47 15.71; H99 1.70 5.67 15.87; F114 4.20 3.46 19.07; F115 2.49 3.58 17.17; F117 2.91 5.61 18.65; H118 2.56 6.89 16.61; F119 4.73 4.89 17.04; H120 3.18 5.47 14.66"}, "notes_on_the_results": {"doubts": ["The path's start lies 1.07 eV above the adsorbed complex. No path up to it was converged, so a higher saddle may lie there.", "At the path's start F119–H120 parted already. No saddle was located for that, and one may lie higher.", "By the adsorbed complex, N85–H99 parted too. The equation doesn't show that, and the energies include it.", "The search also met a form of this surface that is 0.3 eV lower in r²SCAN+rVV10, in which the dative NH₂ has passed a proton to a neighbouring NH₂. So the site as described, from which the energies count, is only metastable."]}, "run_times": ["r²SCAN+rVV10 relaxation in VASP, with the learned potential PET-MAD choosing the steps (114 atoms): 455 s on 16 vCPUs (AMD EPYC).", "r²SCAN+rVV10 single point in VASP, after a rough start in RPBE, 25 runs (114 to 120 atoms): 161 to 434 s each on 32 vCPUs (AMD EPYC, Intel Xeon).", "search for the lowest product with the learned potential PET-MAD and D3(BJ), 4 runs (116 to 120 atoms): 310 to 592 s each on 16 vCPUs (AMD EPYC, Intel Xeon).", "r²SCAN+rVV10 relaxation in VASP, with the learned potential PET-MAD choosing the steps, 19 runs (114 to 120 atoms): 148 to 858 s each on 32 vCPUs (AMD EPYC, Intel Xeon).", "r²SCAN+rVV10 relaxation of a molecule in VASP, with the learned potential PET-MAD choosing the steps, 3 runs (2 to 5 atoms): 112 to 172 s each on 8 vCPUs (AMD EPYC).", "r²SCAN+rVV10 single point of a molecule in VASP, after a rough start in RPBE, 3 runs (2 to 5 atoms): 82 to 98 s each on 8 vCPUs (AMD EPYC).", "relaxations with the learned potential PET-MAD and D3(BJ) (118 atoms): 1,255 s on 8 vCPUs (AMD EPYC).", "search for the step's paths with the learned potential PET-MAD and D3(BJ) (120 atoms): 3,779 s on 16 vCPUs (AMD EPYC).", "starts for a second search with the learned potential PET-MAD and D3(BJ) (120 atoms): 376 s on 8 vCPUs (AMD EPYC).", "searches for saddles and their ends with a learned potential, and not DFT (120 atoms): 153 s on one shared H100.", "single points on a second search's paths with the learned potential PET-MAD and D3(BJ) (120 atoms): 185 s on 4 vCPUs (Intel Xeon).", "r²SCAN+rVV10 search for saddles and their ends in VASP, with the learned potential PET-MAD choosing the steps, 2 runs (120 atoms): 4,783 to 6,346 s each on 32 vCPUs (AMD EPYC).", "first guesses at the step's saddles with the learned potential PET-MAD and D3(BJ) (120 atoms): 329 s on 16 vCPUs (AMD EPYC).", "relaxations with a learned potential, and not DFT (115 atoms): 32 s on one shared H100.", "checks of the proposed structures with the learned potential PET-MAD and D3(BJ) (120 atoms): 82 s on 8 vCPUs (Intel Xeon).", "rev-vdW-DF2 single point in VASP, after a rough start in RPBE, 7 runs (115 to 120 atoms): 129 to 218 s each on 16 vCPUs (AMD EPYC).", "RPBE single point in VASP, after a rough start in RPBE, 7 runs (115 to 120 atoms): 115 to 249 s each on 16 vCPUs (AMD EPYC, Intel Xeon).", "HSE06-D3(BJ) single point in VASP, after a rough start in RPBE, 7 runs (115 to 120 atoms): 229 to 424 s each on 32 vCPUs (AMD EPYC, Intel Xeon).", "rev-vdW-DF2 single point of a molecule in VASP, after a rough start in RPBE, 2 runs (2 to 5 atoms): 32 to 34 s each on 8 vCPUs (AMD EPYC).", "RPBE single point of a molecule in VASP, after a rough start in RPBE, 2 runs (2 to 5 atoms): 15 to 20 s each on 8 vCPUs (AMD EPYC).", "HSE06-D3(BJ) single point of a molecule in VASP, after a rough start in RPBE, 2 runs (2 to 5 atoms): 27 to 30 s each on 8 vCPUs (AMD EPYC).", "r²SCAN+rVV10 force constants by finite differences in VASP, 6 runs (115 to 120 atoms): 2,864 to 6,088 s each on 32 vCPUs (AMD EPYC, Intel Xeon).", "r²SCAN+rVV10 force constants by finite differences in VASP, 2 runs (2 to 5 atoms): 263 to 644 s each on 8 vCPUs (AMD EPYC).", "search for adsorbed complexes with the learned potential PET-MAD and D3(BJ) (120 atoms): 504 s on 16 vCPUs (AMD EPYC)."]}